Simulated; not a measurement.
{"formula": "GdZnPO", "space_group": "R-3m", "property": "orbital make-up of the electronic states", "method": {"name": "r²SCAN, with Löwdin's projections of the states", "program": "our DFT code", "known_error": "In our tests on 61 crystals, our DFT code and VASP agreed within 0.05 eV on a centre and 1 point on a share nine times in ten, but another choice of orbitals often changes a share by 10 to 60% of itself, and typically moves a centre by 0.1 eV, or by 0.3 for an early metal's d and 0.7 for a metal's p."}, "notes": ["Our DFT code projects the states on free atoms' orbitals, made orthogonal by Löwdin's method, and our own script averages over energy, so counts and shares are approximate.", "A shell's centre is the mean energy of the middle 80% of its filled states, over all its element's atoms, and its marks are the means around their 10% and 90% points. Its count includes its share of the bonds, so a formally empty shell has one too.", "What a shell has below the lowest energy that is counted, as in the 2s bands of N, O and F, is left out, so its count can be short.", "In our tests against measurement (in arXiv:1505.05245 and arXiv:2007.11150), r²SCAN put the d states of Zn and Cd 1.6 to 3.2 eV too high.", "r²SCAN puts Gd's filled 4f states about 3 eV too high, and its empty ones too low.", "Energies are from the valence-band top, and states are counted down to −12 eV, or −17 for Zn 3d. A shell may have gaps between its marks, so its centre is a mean and needn't be a level. Weight in a distant band can pull a mark far out, and the centre too.", "The shares of the highest filled and the lowest empty state are means over any states that are degenerate with them. Those within 0.3 eV can differ, since a flatter band nearby can outweigh that state.", "The rest of the states lies in shells that aren't named, such as most elements' outer s, or in no orbital, as between the atoms. Most metals' empty p shells aren't projected on, so their neighbours' counts and shares take in part of that weight.", "The d shell of Gd is wide enough to take in part of the neighbours' states, so its weight in the filled states can be too high.", "These states are calculated without spin–orbit coupling, which would split Gd 4f.", "The remaining notes are on the crystal's structure and ground state.", "The gap in r²SCAN is typically 20 to 30% too narrow, by our tests.", "r²SCAN can choose the wrong magnetic order, or give one to a crystal that really has none."], "caution": "The crystal's structure or ground state is in some doubt; see the notes after the results.", "values": {"filled_shells": {"Gd 5d": {"electrons_per_atom": 1.5, "centre_eV": -4.44, "lower_mark_eV": -7.7, "upper_mark_eV": -1.9}, "Gd 4f": {"electrons_per_atom": 7.1, "centre_eV": -4.91, "lower_mark_eV": -5.2, "upper_mark_eV": -4.3}, "Zn 3d": {"electrons_per_atom": 10.0, "centre_eV": -7.37, "lower_mark_eV": -7.7, "upper_mark_eV": -6.8}, "P 3p": {"electrons_per_atom": 4.5, "centre_eV": -2.9, "lower_mark_eV": -6.2, "upper_mark_eV": -1.1}, "O 2p": {"electrons_per_atom": 4.9, "centre_eV": -4.31, "lower_mark_eV": -5.4, "upper_mark_eV": -3.0}}, "shares_within_0.3_eV_of_the_valence_band_top_percent": {"P 3p": 80, "Gd 5d": 6, "Zn 3d": 5, "O 2p": 3, "Gd 4f": 3, "the rest": 3}, "shares_within_0.3_eV_of_the_conduction_band_bottom_percent": {"Gd 5d": 43, "Gd 4f": 34, "O 2p": 5, "P 3p": 2, "the rest": 16}, "shares_of_the_highest_filled_state_percent": {"P 3p": 82, "Zn 3d": 5, "Gd 4f": 4, "O 2p": 3, "Gd 5d": 3, "the rest": 2}, "shares_of_the_lowest_empty_state_percent": {"Gd 4f": 37, "Gd 5d": 23, "O 2p": 2, "P 3p": 1, "the rest": 37}}, "structure": {"cell": {"a": 3.91, "c": 30.517}, "sites": [["Gd", "6c", 0, 0, 0.1196], ["Zn", "6c", 0, 0, 0.3037], ["P", "6c", 0, 0, 0.387], ["O", "6c", 0, 0, 0.1946]], "relaxed_in": "r²SCAN", "starting_structure": "a calculated one from the Materials Project"}, "ground_state": {"method": "r²SCAN", "program": "our DFT code", "energy_above_hull_meV_per_atom": 0, "magnetic_order": "antiferromagnetic"}, "notes_on_the_results": {"notes": ["The remaining notes are on the crystal's structure and ground state.", "Learned potentials relaxed some other structures of this formula and put them higher, and DFT didn't calculate them, so one may still be lower."]}, "run_times": {"this_property": ["Our DFT code, r²SCAN single point with density of states (16 atoms, 196 k-points, 2,025-point k-mesh for the density of states, spin-polarised): 3.2 min on 16 vCPUs (AMD EPYC)."]}}